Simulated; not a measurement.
{"formula": "C24H38N8O8", "space_group": "P-1", "property": "relaxed structure and formation energy", "method": {"name": "r²SCAN+rVV10", "program": "dft", "known_error": "On molecular and organic crystals with hydrogen in our tests, none with a Hubbard U, it put 14 formation energies 0.1 eV per atom below their measured enthalpies, and made volumes 5% too small, on average. Its competing phases and elements may have used any of our builds. Put on one zero, their energies agreed within 0.13 meV per atom in nine of ten, but about one magnetic run in fifty ended in another state."}, "notes": ["The hull is built from a list of measured and predicted phases of these elements, in the same method. Most of those were relaxed by a learned potential and then loosely by DFT, which in a few left the potential's cell as it was.", "The formation energy leaves out zero-point energy, which matters with so much hydrogen, and in our tests those of compounds rich in N–H bonds lay 0.06 to 0.19 eV per atom below their measured enthalpies.", "The cohesive energy is relative to free atoms, and not to free molecules.", "An organic compound can lie far above the hull and still keep, since its bonds change only over high barriers.", "The groups are judged by their atoms' distances, and leave out bonds to metals.", "A label such as C1 counts that element's sites, in the structure's order.", "The formation energy is relative to graphite, H₂ molecules, O₂ molecules and N₂ molecules.", "Our list of phases has no other structure of this formula, so none was compared.", "In a crystal of molecules, the gap in r²SCAN+rVV10 was typically 35 to 45% narrower than by G₀W₀ in our tests."], "values": {"formation_energy_eV_per_atom": -0.348, "energy_above_hull_meV_per_atom": 127, "cohesive_energy_eV_per_atom": 4.64, "band_gap_eV": 2.65, "gap_is_direct": false, "least_direct_gap_eV": 2.73, "density_g_per_cm3": 1.38, "volume_Å3_per_atom": 8.77, "magnetic_order": "none", "covalent_groups_of_non_metals_per_formula_unit": {"C8H4O4": 1, "C4H7N2": 2, "C4H6N2": 2, "H2O": 4}, "dimensions_of_bonding": 0, "is_polar": false, "nearest_neighbours_Å": {"H–O": 0.98, "H–N": 1.03, "C–H": 1.08, "C–O": 1.26, "C–N": 1.33, "C–C": 1.36}, "neighbours": {"C1": "3 C (2 at 1.40 and 1 at 1.50 Å)", "C2": "2 O at 1.26 and 1.27 Å (124° apart) and 1 C at 1.50 Å", "C3 and C4": "1 H at 1.08 Å and 2 C at 1.39 to 1.40 Å (C–C–C 120 to 121°)", "C5 and C12": "3 H at 1.09 Å and 1 C at 1.48 Å", "C6 and C11": "2 N at 1.33 to 1.35 Å and 1 C at 1.48 Å", "C7, C8, C9 and C10": "1 H at 1.08 Å, 1 C at 1.36 to 1.37 Å and 1 N at 1.37 to 1.38 Å (C–C–N 106 to 110°)", "H1, H2, H4, H5, H6, H8, H10, H12, H13, H14, H16 and H18": "1 C at 1.08 to 1.09 Å", "H3 and H11": "1 N at 1.03 to 1.05 Å, facing 1 O at 1.65 to 1.72 Å (N–H···O 171 to 175°)", "H7, H15 and H19": "1 O at 0.98 Å, facing 1 O at 1.73 to 1.74 Å (O–H···O 171 to 180°)", "H9": "1 N at 1.08 Å, facing 1 N at 1.62 Å (N–H···N 179°)", "H17": "1 O at 0.98 Å, facing 1 O at 1.75 Å (O–H···O 176°)", "O1 and O2": "1 C at 1.26 to 1.27 Å", "O3 and O4": "2 H at 0.98 Å (105 to 106° apart)", "N1, N3 and N4": "1 H at 1.03 to 1.08 Å and 2 C at 1.33 to 1.38 Å (C–N–C 108 to 109°)", "N2": "2 C at 1.33 and 1.37 Å (106° apart)"}, "lowest_mixture_of_other_formulas": [{"formula": "NH3·H2O", "space_group": "Pbca", "share_of_atoms": 0.628, "formation_energy_eV_per_atom": -0.675}, {"formula": "C", "share_of_atoms": 0.301}, {"formula": "NH4CH2O2N", "space_group": "Ibam", "share_of_atoms": 0.07, "formation_energy_eV_per_atom": -0.731, "structure_is_from": "the Materials Project"}], "energy_above_that_mixture_meV_per_atom": 127}, "structure": {"cell": {"a": 6.511, "b": 10.275, "c": 11.253, "alpha": 70.76, "beta": 77.26, "gamma": 77.07}, "sites": [["C", "2i", 0.0087, 0.0614, 0.3684], ["C", "2i", 0.016, 0.1323, 0.2278], ["C", "2i", 0.1758, 0.9871, 0.5567], ["C", "2i", 0.1844, 0.0479, 0.4263], ["C", "2i", 0.1719, 0.8247, 0.1557], ["C", "2i", 0.2066, 0.6808, 0.1468], ["C", "2i", 0.2414, 0.6508, 0.5351], ["C", "2i", 0.2594, 0.5966, 0.6615], ["C", "2i", 0.2354, 0.5039, 0.0701], ["C", "2i", 0.2558, 0.4509, 0.1956], ["C", "2i", 0.2604, 0.4276, 0.5813], ["C", "2i", 0.2623, 0.2857, 0.575], ["H", "2i", 0.001, 0.8656, 0.1699], ["H", "2i", 0.0999, 0.2645, 0.5902], ["H", "2i", 0.1792, 0.7209, 0.9547], ["H", "2i", 0.2303, 0.7584, 0.4771], ["H", "2i", 0.2476, 0.8929, 0.0682], ["H", "2i", 0.2664, 0.6451, 0.7317], ["H", "2i", 0.2541, 0.2137, 0.9983], ["H", "2i", 0.2422, 0.4521, 0], ["H", "2i", 0.2417, 0.5559, 0.3388], ["H", "2i", 0.2406, 0.8261, 0.2351], ["H", "2i", 0.2832, 0.3802, 0.7759], ["H", "2i", 0.2786, 0.3443, 0.2547], ["H", "2i", 0.3117, 0.9766, 0.602], ["H", "2i", 0.3271, 0.0857, 0.3676], ["H", "2i", 0.3546, 0.1491, 0.8858], ["H", "2i", 0.3479, 0.2056, 0.6465], ["H", "2i", 0.3267, 0.9501, 0.8195], ["H", "2i", 0.3391, 0.277, 0.481], ["H", "2i", 0.4369, 0.0552, 0.1703], ["O", "2i", 0.1561, 0.8415, 0.8167], ["O", "2i", 0.1906, 0.1648, 0.1627], ["O", "2i", 0.3136, 0.2375, 0.9072], ["O", "2i", 0.4244, 1.0061, 0.826], ["N", "2i", 0.2054, 0.647, 0.0421], ["N", "2i", 0.2425, 0.5449, 0.4859], ["N", "2i", 0.238, 0.5625, 0.2411], ["N", "2i", 0.2713, 0.455, 0.6889]], "relaxed_in": "r²SCAN+rVV10", "before_relaxation": {"source": "a measured one from the Crystallography Open Database", "space_group": "P-1", "cell": {"a": 6.875, "b": 10.56, "c": 11.276, "alpha": 71.11, "beta": 78.98, "gamma": 74.74}, "sites": [["C", "2i", 0.0079, 0.0613, 0.3692], ["C", "2i", 0.0135, 0.1314, 0.2288], ["C", "2i", 0.1712, 0.9689, 0.5598], ["C", "2i", 0.1787, 0.03, 0.4303], ["C", "2i", 0.184, 0.8081, 0.1607], ["C", "2i", 0.2141, 0.6694, 0.147], ["C", "2i", 0.2261, 0.6319, 0.5389], ["C", "2i", 0.2366, 0.577, 0.6631], ["C", "2i", 0.2412, 0.5028, 0.0649], ["C", "2i", 0.2641, 0.447, 0.1872], ["C", "2i", 0.2679, 0.4141, 0.5758], ["C", "2i", 0.2916, 0.2757, 0.5622], ["H", "2i", 0.0457, 0.8375, 0.1934], ["H", "2i", 0.1664, 0.2676, 0.5425], ["H", "2i", 0.19, 0.71, 0.9672], ["H", "2i", 0.2077, 0.725, 0.4964], ["H", "2i", 0.2139, 0.8709, 0.0798], ["H", "2i", 0.2277, 0.6236, 0.7219], ["H", "2i", 0.246, 0.207, 0.993], ["H", "2i", 0.2456, 0.4561, 0.0069], ["H", "2i", 0.256, 0.5477, 0.3158], ["H", "2i", 0.2729, 0.8059, 0.2177], ["H", "2i", 0.277, 0.374, 0.7539], ["H", "2i", 0.2866, 0.354, 0.2304], ["H", "2i", 0.2874, 0.948, 0.5992], ["H", "2i", 0.2997, 0.0501, 0.3841], ["H", "2i", 0.318, 0.149, 0.898], ["H", "2i", 0.3263, 0.2076, 0.6398], ["H", "2i", 0.338, 0.939, 0.825], ["H", "2i", 0.3974, 0.2623, 0.4954], ["H", "2i", 0.484, 0.055, 0.169], ["O", "2i", 0.1504, 0.8341, 0.8181], ["O", "2i", 0.179, 0.1548, 0.1682], ["O", "2i", 0.2874, 0.2248, 0.9093], ["O", "2i", 0.415, 0.9918, 0.8289], ["N", "2i", 0.2101, 0.6414, 0.0411], ["N", "2i", 0.2465, 0.5296, 0.4837], ["N", "2i", 0.2483, 0.5521, 0.2374], ["N", "2i", 0.2631, 0.4391, 0.6859]]}}, "measured": ["The calculation began from the structure of COD 2215588 (Qu, Acta Crystallographica E, 2007, doi:10.1107/S1600536807044698)."], "notes_on_the_results": {"notes": ["DFT reaches this structure both by itself and after a learned potential has taken the relaxation's first steps. No distortion of lower symmetry was looked for, except any that an order of spins or orbitals brings, so the crystal may be unstable against one.", "Its volume ends 8% smaller than in the measured structure from which it began. The calculation leaves out thermal and zero-point expansion.", "The strongest bonds, judged by their lengths, form separate C₈H₄O₄, C₄H₇N₂, C₄H₆N₂ and H₂O groups, and the shortest contact between those is H–N at 1.62 Å. Between atoms other than H it is O–N at 2.69 Å.", "No moments survive from a start with parallel spins.", "The band gap is indirect, from the zone-boundary point k = (0.5, 0.5, 0.5) to the zone-boundary point k = (0, 0, 0.5). The least direct gap lies at a point near k = (0.22, 0.29, −0.02). Here k is in the reciprocal axes of the conventional cell."]}, "run_times": {"relaxation_and_ground_state": ["The learned potential PET-MAD, first guess at the structure, which DFT may not use (78 atoms): 34 s on 4 vCPUs (Intel Xeon).", "r²SCAN+rVV10 single point, 2 runs (78 atoms, 18 k-points, spin-polarised): 18 to 19 s each on 16 vCPUs (AMD EPYC).", "r²SCAN+rVV10 relaxation, 4 runs (78 atoms): from 7 s (12 k-points, 2 steps) to 50 s (18 k-points, 16 steps) on 16 vCPUs (AMD EPYC), summing to 2.0 min.", "r²SCAN+rVV10 single point with band energies, 3 runs (78 atoms, 18 k-points): from 16 s (bands at 15 k-points) to 28 s (bands at 74 k-points) on 16 vCPUs (AMD EPYC), summing to 62 s.", "Together these used 60 vCPU-minutes."]}}